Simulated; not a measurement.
{"formula": "Nb3SBrCl6", "space_group": "P3m1", "property": "Bader charges", "method": {"name": "r²SCAN+rVV10, with Bader's analysis of the density", "program": "our DFT code", "known_error": "In our tests on over 100 crystals, our DFT code's and VASP's mean charges of an element differed by 0.01 e in the median, and by about 0.3 e at most, in perchlorates, where our DFT code's match a calculation with all the electrons."}, "notes": ["Sites are numbered by element in the order of the structure's list, and are given only where an element's atoms differ by 0.05 e or more.", "A Bader charge is not an oxidation state: in a salt it's usually smaller, and in an alloy it also counts how the atoms share the space.", "Our own script averages the atoms' charges, and gives any maximum of the density on a bond between two like atoms of a non-metal or metalloid to those atoms."], "caution": "The crystal's structure or ground state is in some doubt; see the notes after the results.", "structure": {"cell": {"a": 6.861, "c": 6.086}, "sites": [["Nb", "3d", 0.1375, 0.8625, 0], ["S", "1a", 0, 0, 0.287], ["Br", "1b", "1/3", "2/3", 0.7493], ["Cl", "3d", 0.5002, 0.4998, 0.2174], ["Cl", "3d", 0.8326, 0.1674, 0.7439]], "relaxed_in": "r²SCAN+rVV10", "starting_structure": "a calculated one from the Open Quantum Materials Database"}, "values": {"mean_charges_e": {"Nb": 1.66, "S": -0.84, "Br": -0.57, "Cl": -0.6}, "charges_of_unlike_sites_e": {"Cl1": -0.63, "Cl2": -0.57}, "mean_basin_volumes_Å3": {"Nb": 13.0, "S": 24.7, "Br": 29.2, "Cl": 25.9}}, "ground_state": {"method": "r²SCAN+rVV10", "program": "our DFT code", "energy_above_hull_meV_per_atom": 0, "magnetic_order": "none"}, "notes_on_the_results": {"notes": ["The remaining notes are on the crystal's structure and ground state.", "At its size, the gap in r²SCAN+rVV10 is typically 20 to 40% too narrow, by our tests, and can be under half the real one."]}, "run_times": {"this_property": ["Our DFT code, r²SCAN+rVV10 single point with Bader charges (11 atoms, 180 k-points): 44 s on 4 vCPUs (Intel Xeon)."]}}